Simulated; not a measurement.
{"formula": "La4FeSb2S10", "space_group": "Pbcm", "property": "a calculation that gave no result", "of": "relaxed structure and ground state", "method": {"name": "vdW-DF2", "program": "VASP 6.6.1", "in_general": "The crystal is relaxed with density functional theory in VASP, a plane-wave PAW code, using vdW-DF2, a nonlocal van der Waals functional, with spin. DFT starts from a learned potential's guess (PET-MAD or PET-OMat) where that lies near the starting structure, and from the starting structure too where the guess goes far. A few collinear magnetic orders are tried wherever a moment survives, and the relaxation keeps the starting symmetry unless such an order lowers it. All this is at 0 K, for perfectly ordered crystals, without zero-point energy, spin–orbit coupling or a Hubbard U. VASP gives the energies, forces and stresses, and our own optimiser moves the atoms and the cell, with the stress corrected for the finite cutoff."}, "notes": ["Its times may leave out other runs that it had begun."], "structure": {"relaxed_in": null, "starting_structure": "a measured one from the Crystallography Open Database", "before_relaxation": {"space_group": "Pbcm", "cell": {"a": 15.066, "b": 7.59, "c": 13.341}, "sites": [["La", "4c", 0.1226, 0.25, 0], ["La", "4c", 0.627, 0.25, 0], ["La", "4d", 0.1897, 0.6206, 0.25], ["La", "4d", 0.4372, 0.377, 0.25], ["Fe", "4c", 0.3756, 0.25, 0], ["Sb", "4d", 0.0354, 0.9549, 0.25], ["Sb", "4d", 0.2842, 0.0488, 0.25], ["S", "4d", 0.125, 0.2397, 0.25], ["S", "4d", 0.3734, 0.7597, 0.25], ["S", "8e", 0.0436, 0.5775, 0.1047], ["S", "8e", 0.2082, 0.5843, 0.6052], ["S", "8e", 0.2897, 0.0763, 0.6024], ["S", "8e", 0.4647, 0.0863, 0.1049]]}}, "notes_on_the_results": {"notes": ["It was stopped before it finished."]}, "run_times": {"this_calculation": ["The learned potential PET-OMat, first guess at the structure, which DFT may not use (68 atoms): 11 s on 4 vCPUs (AMD EPYC).", "VASP, vdW-DF2 single point (68 atoms, 4 k-points, spin-polarised, light settings): 7.5 h on 32 vCPUs (Intel Xeon).", "The learned potential PET-OMat, finite-difference Hessian to precondition DFT's relaxation (68 atoms): 20 s on 4 vCPUs (AMD EPYC).", "VASP, vdW-DF2 relaxation, unfinished (68 atoms, 16 k-points, spin-polarised): 5.0 h on 32 vCPUs (AMD EPYC).", "Together these used 402 vCPU-hours."]}}